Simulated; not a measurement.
{"material": "amorphous SiO₂/largely crystalline HfO₂ with an oxide layer of 50% Be and 50% La, at 3.6×10¹⁴ cations/cm²", "family": "thinner and thicker dipole layers between amorphous silica and largely crystalline hafnia", "design": {"dopant": "La", "codopant": "Be", "share": 50, "cations": 4}, "added_cations_1e14_per_cm2": {"Be": 1.81, "La": 1.81}, "method": "Learned potentials made this structure. NEP89 quenched the two films, and PET-MAD relaxed them, and then, with every mass set to 25 u, melted the middle of the stack at 5000 K, held it at 3200 K for 4.5 ps, cooled it to 1400 K in 9 ps and then to 100 K, and relaxed it. r²SCAN at 500 eV (PAW, Γ point, dipole correction) then relaxed it for up to 12 steps, towards 0.12 eV/Å. Atoms tagged 0 stayed where the potentials put them, and those tagged 2 moved as one body. The undoped stacks' and crystalline oxides' values were calculated beforehand in the DFT code, with the same PAW files. A threshold shift is the vacuum step of a blank, which is the same stack with a layer of HfO₂, less this stack's. The blank's layer has as many cations as this one. What HSE06 adds to the blank is taken from a blank with eight. No cell was tested for whether bonds still join the silica to the hafnia.", "check_against_measurements": "At this dose the method failed its check. With La, Al and Y, mean shifts from the blank were 0.165 V off, where predicting no shift gives 0.166, though the three came out in the measured order. From the stack with no layer, which wasn't the check's zero, they were 0.05 V off. The measured values were interpolated or scaled from other doses, and the other elements and quantities are unchecked at this one. No measured shift was compared for Be. Measured with La alone, in other stacks: −55 mV for each 10¹⁴/cm² (Suarez-Segovia et al., IEEE Electron Device Letters), and −0.35 V from a cap of unknown dose (Sato et al., VLSI Symposium 2008).", "limits": "There is no silicon channel, gate metal or fixed charge, and the layer was put at the interface by hand. The potentials have no explicit long-range electrostatics. PET-MAD's energies favour large dipoles more than r²SCAN's do, so it probably exaggerates differences between layers. The slab's free faces can set its gap. The melt's height is fixed by an assumed volume for each oxide, which the added thickness mostly repeats.", "note": "This is one small glass. Its step scatters from glass to glass by 0.6 to 1.2 V, depending on the layer, so only the mean of many is a prediction. A state's shares are as the DFT code divides it among the atoms, and another division would give other shares.", "zero_of_the_shifts": "The blank only adds HfO₂ to HfO₂, which should shift nothing, yet its vacuum step lies 0.21 ± 0.05 V from that of the stack with no layer, for an unknown cause. So the zero of these shifts is unsure by about that much, and those from the blank were mostly more negative than the measured ones.", "threshold_shift_of_all_cells_V": {"mean": -0.301, "standard_error": 0.077, "cells": 127, "mean_from_the_stack_with_no_layer": -0.089}, "r2SCAN": {"vacuum_step_hafnia_less_silica_eV": -1.359, "slab_gap_eV": 4.339, "highest_filled_state_shares": {"Si": 0.01, "O": 0.92, "Hf": 0.03, "Be": 0.0, "La": 0.04}, "lowest_empty_state_shares": {"Si": 0.0, "O": 0.42, "Hf": 0.56, "Be": 0.0, "La": 0.02}, "threshold_shift_V": -0.2, "largest_force_left_eV_per_angstrom": 0.107, "dopants": {"Be": {"effective_coordination_number": 2.98, "oxygen_bond_angstrom": 1.566, "share_of_its_oxygens_on_Si": 0.67, "share_of_its_oxygens_on_Hf": 0.67}, "La": {"effective_coordination_number": 3.79, "oxygen_bond_angstrom": 2.319, "share_of_its_oxygens_on_Si": 0.29, "share_of_its_oxygens_on_Hf": 0.71}}, "Si_O_Si_bridges": 44, "oxygens_on_one_Si": 8, "O_O_bonds": 0}, "structure_from_the_learned_potentials": {"cell_angstrom": [10.5, 10.5, 28.0], "elements": "Si O Si O Si O Si Si O O O Si O Si O O O Si O O O O Si O Si O O O O Si O O O O O O Si Si Si Si Si O O O O O Si O O O O O O O O O Si O O O Si Si O O O Si O Si O O Si Si O O Hf Hf O O Hf O Hf O O O O Hf Hf O Hf O Hf O O Hf O O O O O Hf O Hf O O O O Hf O O O O Hf O O Hf O O Hf Hf O O Hf O Hf Hf O Hf O O O Hf O O O Hf O O O O O O Hf Hf O O O O O Be O La La Be", "tags": "010100001111110111111101100110010010111010000111100000100001010011010010121221122121122112221112211121211111221211112211122212121221221222121222111111111", "positions_angstrom": [[3.743, 9.258, 7.456], [3.582, 3.392, 10.913], [0.996, 9.025, 6.615], [6.192, 3.054, 10.888], [5.669, 6.847, 7.622], [3.729, 0.395, 7.67], [1.188, 6.043, 6.296], [9.689, 3.949, 6.064], [8.131, 9.551, 12.948], [3.262, 8.054, 12.368], [7.245, 4.044, 13.173], [8.709, 1.394, 9.509], [1.311, 7.912, 10.52], [10.266, 3.425, 11.054], [6.398, 7.084, 9.048], [8.14, 6.977, 13.511], [5.127, 5.142, 12.132], [4.671, 8.341, 13.116], [0.287, 4.624, 10.11], [8.666, 0.327, 10.719], [6.02, 8.043, 12.251], [9.823, 3.91, 12.529], [3.985, 4.706, 6.417], [8.358, 1.623, 13.164], [4.118, 0.838, 12.657], [5.349, 4.508, 5.491], [6.988, 3.467, 7.325], [8.964, 2.811, 10.264], [1.733, 10.436, 10.301], [10.188, 5.199, 8.73], [9.614, 4.097, 7.691], [0.876, 2.254, 11.132], [8.946, 6.193, 9.014], [3.477, 3.138, 6.655], [2.931, 5.917, 10.933], [4.702, 2.614, 8.737], [3.567, 4.73, 11.821], [7.625, 8.11, 12.406], [4.776, 2.469, 10.35], [4.295, 1.884, 7.352], [6.488, 4.383, 11.745], [2.595, 9.152, 6.307], [4.532, 5.652, 7.667], [8.241, 4.316, 5.359], [0.747, 9.041, 8.226], [2.774, 4.556, 13.172], [2.127, 7.113, 11.652], [8.194, 7.815, 10.921], [0.977, 6.62, 12.645], [8.18, 1.117, 6.32], [0.695, 7.567, 5.948], [9.844, 1.242, 8.33], [0.072, 10.287, 6.127], [0.232, 5.026, 5.478], [0.032, 0.131, 12.449], [2.716, 5.594, 5.892], [6.854, 4.629, 6.173], [5.634, 1.477, 6.54], [7.288, 1.22, 8.731], [4.617, 1.022, 11.1], [9.772, 1.103, 6.678], [8.922, 0.336, 12.335], [5.046, 8.304, 7.12], [3.22, 8.6, 8.849], [7.398, 5.365, 10.874], [7.702, 6.632, 9.92], [6.85, 6.189, 6.683], [1.761, 9.03, 9.482], [0.929, 5.877, 7.906], [10.278, 2.436, 5.88], [1.272, 0.766, 11.618], [7.044, 1.832, 7.235], [2.494, 0.869, 12.676], [3.031, 3.063, 20.629], [10.343, 6.211, 14.132], [1.782, 6.555, 22.215], [5.886, 4.81, 22.639], [9.814, 10.104, 17.011], [0.054, 8.188, 17.003], [0.636, 4.806, 22.641], [1.783, 3.058, 22.215], [9.479, 1.389, 19.003], [8.281, 3.057, 20.629], [0.956, 5.157, 15.407], [0.803, 1.808, 15.33], [9.694, 8.306, 21.111], [7.033, 3.058, 22.215], [8.899, 4.895, 15.111], [7.873, 2.954, 18.496], [0.638, 8.306, 22.635], [4.445, 8.31, 21.111], [5.56, 10.059, 20.825], [9.295, 4.778, 18.84], [0.283, 1.487, 17.137], [7.015, 0.942, 18.401], [0.638, 1.308, 22.638], [8.28, 6.561, 20.628], [3.931, 3.144, 16.821], [6.616, 3.093, 16.828], [3.284, 6.788, 18.496], [3.079, 4.811, 22.587], [5.349, 4.63, 17.228], [0.308, 6.554, 20.825], [1.193, 3.502, 17.671], [4.851, 7.469, 14.447], [4.367, 8.371, 18.933], [5.362, 10.14, 18.25], [4.424, 1.305, 19.019], [0.311, 3.058, 20.825], [3.029, 10.057, 20.627], [5.27, 10.483, 16.384], [9.695, 4.806, 21.112], [6.868, 6.166, 16.669], [5.267, 4.919, 15.084], [7.132, 5.638, 14.722], [6.771, 4.783, 18.778], [8.33, 1.311, 22.587], [1.782, 10.056, 22.212], [8.487, 10.05, 18.594], [6.993, 8.698, 18.291], [4.714, 9.97, 13.315], [9.696, 1.308, 21.111], [5.887, 1.308, 22.64], [7.031, 6.559, 22.214], [2.947, 2.67, 18.484], [3.08, 8.308, 22.586], [10.173, 4.606, 16.893], [3.079, 1.31, 22.58], [0.124, 7.883, 15.076], [8.327, 4.809, 22.583], [4.445, 4.809, 21.112], [9.169, 2.868, 16.93], [8.33, 8.308, 22.587], [8.279, 10.06, 20.63], [7.919, 6.534, 18.458], [5.559, 3.058, 20.826], [3.03, 6.558, 20.628], [5.888, 8.311, 22.638], [9.413, 6.562, 17.074], [0.306, 10.057, 20.825], [4.016, 4.819, 18.922], [4.447, 1.308, 21.109], [7.033, 10.058, 22.216], [5.559, 6.56, 20.824], [1.627, 7.513, 17.871], [4.579, 1.99, 13.7], [3.996, 6.249, 16.737], [1.967, 1.042, 18.004], [4.462, 6.284, 15.277], [9.477, 8.246, 18.957], [2.518, 3.168, 14.854], [6.273, 1.514, 15.172], [8.591, 3.161, 13.069]]}, "structure_after_r2SCAN": {"cell_angstrom": [10.5, 10.5, 28.0], "elements": "Si O Si O Si O Si Si O O O Si O Si O O O Si O O O O Si O Si O O O O Si O O O O O O Si Si Si Si Si O O O O O Si O O O O O O O O O Si O O O Si Si O O O Si O Si O O Si Si O O Hf Hf O O Hf O Hf O O O O Hf Hf O Hf O Hf O O Hf O O O O O Hf O Hf O O O O Hf O O O O Hf O O Hf O O Hf Hf O O Hf O Hf Hf O Hf O O O Hf O O O Hf O O O O O O Hf Hf O O O O O Be O La La Be", "tags": "010100001111110111111101100110010010111010000111100000100001010011010010121221122121122112221112211121211111221211112211122212121221221222121222111111111", "positions_angstrom": [[3.743, 9.258, 7.456], [3.517, 3.196, 10.938], [0.996, 9.025, 6.615], [6.15, 2.911, 10.852], [5.669, 6.847, 7.622], [3.729, 0.395, 7.67], [1.188, 6.043, 6.296], [9.689, 3.949, 6.064], [8.058, 9.472, 12.929], [3.215, 7.806, 12.328], [7.157, 3.955, 13.048], [8.703, 1.363, 9.511], [1.303, 7.83, 10.471], [10.216, 3.391, 11.06], [6.398, 7.084, 9.048], [8.001, 6.828, 13.468], [5.052, 5.043, 12.001], [4.625, 8.115, 13.048], [0.263, 4.566, 10.099], [8.669, 0.274, 10.702], [5.976, 7.937, 12.159], [9.75, 3.931, 12.525], [3.985, 4.706, 6.417], [8.378, 1.564, 13.136], [4.097, 0.644, 12.602], [5.349, 4.508, 5.491], [6.988, 3.467, 7.325], [8.927, 2.776, 10.278], [1.69, 10.39, 10.306], [10.188, 5.199, 8.73], [9.614, 4.097, 7.691], [0.795, 2.195, 11.239], [8.946, 6.193, 9.014], [3.477, 3.138, 6.655], [2.815, 5.721, 10.84], [4.702, 2.614, 8.737], [3.492, 4.586, 11.77], [7.574, 8.008, 12.397], [4.735, 2.329, 10.339], [4.295, 1.884, 7.352], [6.421, 4.283, 11.635], [2.595, 9.152, 6.307], [4.532, 5.652, 7.667], [8.241, 4.316, 5.359], [0.747, 9.041, 8.226], [2.729, 4.444, 13.145], [2.05, 6.936, 11.577], [8.201, 7.724, 10.94], [0.874, 6.451, 12.531], [8.18, 1.117, 6.32], [0.695, 7.567, 5.948], [9.844, 1.242, 8.33], [0.072, 10.287, 6.127], [0.232, 5.026, 5.478], [-0.005, -0.011, 12.449], [2.716, 5.594, 5.892], [6.854, 4.629, 6.173], [5.634, 1.477, 6.54], [7.288, 1.22, 8.731], [4.582, 0.85, 11.04], [9.772, 1.103, 6.678], [8.89, 0.254, 12.329], [5.046, 8.304, 7.12], [3.22, 8.6, 8.849], [7.328, 5.267, 10.764], [7.684, 6.584, 9.908], [6.85, 6.189, 6.683], [1.752, 8.989, 9.483], [0.929, 5.877, 7.906], [10.278, 2.436, 5.88], [1.212, 0.68, 11.636], [7.044, 1.832, 7.235], [2.468, 0.767, 12.665], [2.769, 2.671, 20.472], [10.208, 5.798, 13.921], [1.52, 6.163, 22.058], [5.623, 4.418, 22.482], [9.611, 9.738, 16.851], [-0.174, 7.795, 16.849], [0.374, 4.414, 22.484], [1.521, 2.665, 22.058], [9.223, 1.015, 18.849], [8.018, 2.665, 20.472], [0.768, 4.736, 15.225], [0.682, 1.498, 15.203], [9.432, 7.913, 20.954], [6.77, 2.666, 22.058], [8.689, 4.588, 14.968], [7.705, 2.639, 18.339], [0.376, 7.914, 22.478], [4.183, 7.917, 20.954], [5.298, 9.667, 20.668], [9.067, 4.324, 18.687], [0.092, 1.117, 16.97], [6.803, 0.52, 18.015], [0.376, 0.916, 22.481], [8.017, 6.168, 20.471], [3.774, 2.76, 16.666], [6.454, 2.802, 16.696], [3.041, 6.389, 18.338], [2.817, 4.419, 22.43], [5.148, 4.299, 17.077], [0.046, 6.162, 20.668], [1.013, 3.157, 17.538], [4.879, 7.17, 14.333], [4.108, 7.975, 18.785], [5.114, 9.721, 18.119], [4.222, 0.916, 18.864], [0.048, 2.666, 20.668], [2.767, 9.665, 20.47], [4.923, 10.008, 16.261], [9.433, 4.414, 20.955], [6.651, 5.889, 16.564], [5.117, 4.638, 14.95], [6.938, 5.458, 14.615], [6.539, 4.45, 18.644], [8.068, 0.919, 22.43], [1.519, 9.664, 22.055], [8.272, 9.686, 18.427], [6.773, 8.291, 18.18], [4.607, 9.746, 13.264], [9.433, 0.916, 20.954], [5.625, 0.916, 22.483], [6.769, 6.166, 22.057], [2.743, 2.304, 18.325], [2.818, 7.916, 22.428], [9.978, 4.234, 16.724], [2.817, 0.917, 22.423], [-0.091, 7.448, 14.959], [8.064, 4.417, 22.426], [4.183, 4.417, 20.955], [8.987, 2.488, 16.749], [8.068, 7.916, 22.43], [8.017, 9.667, 20.472], [7.676, 6.218, 18.321], [5.297, 2.666, 20.669], [2.768, 6.166, 20.471], [5.626, 7.918, 22.481], [9.208, 6.16, 16.99], [0.044, 9.665, 20.668], [3.779, 4.431, 18.755], [4.185, 0.916, 20.952], [6.771, 9.666, 22.059], [5.296, 6.168, 20.667], [1.38, 7.064, 17.704], [4.604, 1.761, 13.648], [3.795, 5.932, 16.575], [1.729, 0.677, 17.923], [4.311, 5.992, 15.13], [9.244, 7.879, 18.805], [2.411, 2.849, 14.688], [6.122, 1.062, 15.252], [8.514, 3.12, 13.124]]}, "run_times": ["melt and quench of 2 cells with the learned potential PET-MAD, 64 runs (153 atoms): 1,815 to 4,744 s each on 4 vCPUs (AMD EPYC, Intel Xeon).", "r²SCAN relaxation, 127 runs (153 atoms): 96 to 649 s each on 16 vCPUs (AMD EPYC, Intel Xeon).", "HSE06 single point, 4 runs (153 atoms): 370 to 755 s each on 16 vCPUs (AMD EPYC, Intel Xeon)."]}